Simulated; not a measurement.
{"formula": "RhAs2", "space_group": "P2_1/c", "property": "band gap under pressure", "method": {"name": "r²SCAN, from cells of slightly less and more volume with the shape and atoms relaxed, at 0 K", "program": "our DFT code", "known_error": "In our tests of r²SCAN on nine mostly stiff crystals without moments, the gap's dE/d ln V was on average 1.0 eV from the measured one and its dE/dP 7 meV per GPa, though a soft crystal's error per GPa can be many times that."}, "caution": "Some of these results are doubtful; see the notes after them.", "structure": {"cell": {"a": 6.092, "b": 6.106, "c": 6.178, "beta": 114.17}, "sites": [["Rh", "4e", 0.2278, 0.0009, 0.2114], ["As", "4e", 0.1614, 0.1291, 0.8182], ["As", "4e", 0.3434, 0.6274, 0.1311]], "relaxed_in": "r²SCAN", "starting_structure": "a calculated one from the Materials Project"}, "values": {"gap_slope_with_pressure_meV_per_GPa": 3.4, "gap_slope_with_log_volume_eV": -0.5, "least_direct_gap_slope_with_log_volume_eV": -0.1, "hydrostatic_bulk_modulus_GPa": 146}, "ground_state": {"method": "r²SCAN", "program": "our DFT code", "energy_above_hull_meV_per_atom": 0, "band_gap_eV": 0.43, "magnetic_order": "none"}, "notes_on_the_results": {"notes": ["With 2% less and more volume (steps of 0.02 in ln V), and the shape and atoms relaxed, the pressure changes by +3.05 and −2.77 GPa, which is a bulk modulus of 146 GPa. Each 1% of volume changes a by 0.33%, b by 0.29% and c by 0.30%, and the angles too.", "The r²SCAN gap changes by +11 meV when squeezed and by −9 meV when stretched, so dE/d ln V is −0.50 eV and dE/dP is 3.4 meV per GPa.", "The least direct gap changes by +2 meV when squeezed and by −2 meV when stretched, so its dE/d ln V is −0.10 eV and its dE/dP is 0.7 meV per GPa.", "A slope of under 1 eV in the volume is within the method's error, so even its sign is unsure.", "The remaining notes are on the crystal's structure and ground state.", "An estimate puts this formula's other structure higher. It rests on a stored DFT result in ABINIT's r²SCAN, shifted by a fit to the scale of our DFT code's r²SCAN. Only the shift depends on a structure that a learned potential relaxed.", "In r²SCAN, a gap as narrow as this crystal's is often half the real one, or less."]}, "run_times": {"this_property": ["Our DFT code, r²SCAN relaxation in a fixed cell, 7 runs (12 atoms, 180 k-points): from 13 s to 69 s (both of those: 3 steps) on 16 vCPUs, summing to 2.9 min.", "Our DFT code, r²SCAN single point with band energies, 3 runs (12 atoms, 5×5×5 k-mesh, bands at 55 k-points): 6 to 10 s each on 16 vCPUs (AMD EPYC), summing to 23 s.", "Together these used 53 vCPU-minutes."]}}